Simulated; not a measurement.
{"formula": "VS3", "space_group": "P2_1/m", "property": "altermagnetism and spin splitting", "method": {"name": "r²SCAN+rVV10", "program": "dft", "known_error": "Its classing of a given order agreed with a second analysis for all 137 antiferromagnets in our tests, so it is as sure as the calculated order and structure."}, "notes": ["The remaining notes are on the crystal's structure and ground state.", "Without a U, the gap in r²SCAN+rVV10 of a compound with moments on an open d shell can be several times too narrow.", "r²SCAN+rVV10 can choose the wrong magnetic order, or give one to a crystal that really has none."], "caution": "The crystal's structure or ground state is in some doubt; see the notes after the results.", "structure": {"cell": {"a": 4.859, "b": 3.341, "c": 8.851, "beta": 97.57}, "sites": [["V", "2e", 0.2143, 0.25, 0.3495], ["S", "2e", 0.0349, 0.25, 0.8182], ["S", "2e", 0.6263, 0.25, 0.8242], ["S", "2e", 0.7382, 0.25, 0.4535]], "relaxed_in": "r²SCAN+rVV10", "starting_structure": "a calculated one from the Alexandria database"}, "values": {"is_altermagnet": false, "largest_spin_moment_within_a_sphere_μB": 1.07}, "ground_state": {"method": "r²SCAN+rVV10", "program": "dft", "energy_above_hull_meV_per_atom": 23, "magnetic_order": "antiferromagnetic"}, "notes_on_the_results": {"notes": ["In the calculated order, spins are opposed in all of the V–V pairs at 3.34 Å and in half at 3.96 Å. The real crystal's pattern can be another.", "It isn't an altermagnet, since a translation takes one spin's atoms to the other's, which makes the two spins' bands the same at every k-point. None of the orders that were searched is one.", "The remaining notes are on the crystal's structure and ground state.", "Learned potentials relaxed some other structures of this formula and put them higher, and DFT didn't calculate them, so one may still be lower."]}}